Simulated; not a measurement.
{"formula": "Tl2TeO3", "space_group": "Pban", "property": "effective masses", "method": {"name": "r²SCAN+rVV10 without spin–orbit coupling or phonons, as the bare bands' conductivity masses, averaged over each edge's carriers at 300 K", "program": "The DFT code and BoltzTraP2 26.3.1", "known_error": "In our tests against HSE06 with spin–orbit coupling, r²SCAN's mean masses were 8% off for the electrons of 12 semiconductors and 13% off for the holes of nine, which were mostly too light."}, "notes": ["The layers lie in the bc plane.", "A carrier's mass is the harmonic mean over directions.", "The distance to the next band is the least at one k-point, among the states within 0.1 eV of the edge.", "Spin–orbit coupling on its heavy atoms can change the masses markedly.", "Coordinates of k are in the reciprocal axes of the conventional cell.", "The remaining notes are on the crystal's structure and ground state.", "The gap in r²SCAN+rVV10 is typically 20 to 30% too narrow, by our tests."], "values": {"electron_mass_mₑ": 0.65, "electron_masses_by_direction_mₑ": {"along a": 0.5, "along b": 0.61, "along c": 1.0}, "electron_mass_within_layers_mₑ": 0.76, "electron_density_of_states_mass_mₑ": 0.68, "effective_density_of_conduction_states_at_300_K_per_cm3": 1.4e+19, "conduction_bottom_at": "zone-boundary point k = (0, 0, 0.5)", "distance_to_the_next_conduction_band_eV": 0.07, "hole_mass_mₑ": 1.5, "hole_masses_by_direction_mₑ": {"along b": 1.4, "along a": 1.4, "along c": 1.6}, "hole_mass_within_layers_mₑ": 1.5, "hole_density_of_states_mass_mₑ": 1.4, "effective_density_of_valence_states_at_300_K_per_cm3": 4.1e+19, "valence_top_at": "zone-boundary point k = (0, 0, 0.5)", "distance_to_the_next_valence_band_eV": 0.02}, "structure": {"origin_choice": 2, "cell": {"a": 10.94, "b": 16.508, "c": 5.194}, "sites": [["Tl", "8m", 0.1227, 0.167, 0.2473], ["Tl", "8m", 0.1352, 0.0052, 0.7619], ["Te", "8m", 0.1149, 0.6645, 0.7595], ["O", "8m", 0.0522, 0.1893, 0.7198], ["O", "8m", 0.1035, 0.5535, 0.6847], ["O", "8m", 0.1107, 0.656, 0.1216]], "relaxed_in": "r²SCAN+rVV10", "starting_structure": "a measured one from the Crystallography Open Database"}, "ground_state": {"method": "r²SCAN+rVV10", "program": "dft", "energy_above_hull_meV_per_atom": 0, "magnetic_order": "none"}, "run_times": {"this_property": ["r²SCAN+rVV10 single point with band energies, 7 runs (48 atoms, 12 k-points): from 13 s (bands at 1 k-point) to 3.7 min (bands at 320 k-points) on 16 vCPUs (Intel Xeon), summing to 14 min.", "BoltzTraP2, band interpolation and Boltzmann transport (48 atoms, 8 bands, 451 irreducible k-points): 7 s on 4 vCPUs (Intel Xeon).", "Together these used 3.7 vCPU-hours."]}}